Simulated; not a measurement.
{"formula": "TaAl3", "space_group": "I4/mmm", "property": "core-level binding energy in X-ray photoemission", "of": {"line": "Ta 4f7/2"}, "method": {"name": "HSE06 without the valence electrons' spin–orbit coupling, with a core electron lifted to the Fermi level on one atom in a supercell of 36 atoms, and the valence electrons relaxed (ΔSCF)", "program": "dft", "known_error": "In our tests without moments, this calculation in HSE06 put 15 measured lines of elements past Ti too low by 0.4 to 2.8 eV, so only differences between one element's crystals should be set against measurements."}, "notes": ["By the DFT code's own estimate, its PAW data for the atom with the hole could move these energies by up to 0.25 eV.", "The energies are the calculation's own, with no measured line to set their scale. In the supercell, the DFT code's search for a lower state of the electrons was off. Satellites, vibrations and surfaces are left out."], "values": {"binding_energy_from_the_fermi_level_eV": 22.22, "counted_from": "the Fermi level"}, "structure": {"cell": {"a": 3.836, "c": 8.505}, "sites": [["Ta", "2a", 0, 0, 0], ["Al", "2b", 0, 0, 0.5], ["Al", "4d", 0, 0.5, 0.25]], "relaxed_in": "r²SCAN", "starting_structure": "a measured one from the Crystallography Open Database"}, "ground_state": {"method": "r²SCAN", "program": "dft", "energy_above_hull_meV_per_atom": 0, "magnetic_order": "none"}, "notes_on_the_results": {"notes": ["The same calculation in plain r²SCAN gives 22.84 eV. Part of that difference is the core's own, and alike in all of the element's crystals."]}, "run_times": {"this_property": ["HSE06 single point (4 atoms, 432 k-points): 18 s on 16 vCPUs (AMD EPYC).", "HSE06 ΔSCF core-level binding energy from a ground state and a spin-polarised core-hole run (36 atoms, 45 k-points): 7.7 min on 16 vCPUs (AMD EPYC).", "r²SCAN single point (4 atoms, 405 k-points): 7 s on 4 vCPUs (AMD EPYC).", "r²SCAN ΔSCF core-level binding energy from a ground state and a spin-polarised core-hole run (36 atoms, 45 k-points): 18 s on 16 vCPUs (AMD EPYC).", "Together these used 2.2 vCPU-hours."]}}